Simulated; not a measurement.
{"formula": "BaMg3", "space_group": "Cmcm", "property": "relaxed structure and formation energy", "method": {"name": "r²SCAN", "program": "dft", "known_error": "On alloys and other crystals with few anions or none in our tests, it missed measured formation enthalpies by 0.05 eV per atom and volumes by 1.5% on average. Its competing phases and elements may have used any of our builds. Put on one zero, their energies agreed within 0.13 meV per atom in nine of ten, but about one magnetic run in fifty ended in another state."}, "notes": ["A learned potential took the relaxation's first steps, and DFT finished it. No distortion of lower symmetry was looked for, except any that an order of spins or orbitals brings, so the crystal may be unstable against one.", "The hull is built from a list of measured and predicted phases of these elements, in the same method. Most of those were relaxed by a learned potential and then loosely by DFT, which in a few left the potential's cell as it was.", "The states at the Fermi level are averaged over about 0.1 eV.", "A label such as Mg1 counts that element's sites, in the structure's order.", "The formation energy is relative to bcc Ba and hcp Mg."], "caution": "Some of these results are doubtful; see the notes after them.", "structure": {"cell": {"a": 5.299, "b": 11.762, "c": 8.357}, "sites": [["Ba", "4c", 0, 0.0749, 0.25], ["Mg", "4c", 0, 0.7809, 0.25], ["Mg", "8f", 0, 0.3628, 0.0635]], "relaxed_in": "r²SCAN", "before_relaxation": {"source": "a calculated one from the Alexandria database", "space_group": "Cmcm", "cell": {"a": 5.272, "b": 11.794, "c": 8.368}, "sites": [["Ba", "4c", 0, 0.0761, 0.25], ["Mg", "4c", 0, 0.7817, 0.25], ["Mg", "8f", 0, 0.3646, 0.0631]]}}, "values": {"formation_energy_eV_per_atom": -0.017, "energy_above_hull_meV_per_atom": 71, "cohesive_energy_eV_per_atom": 1.81, "band_gap_eV": 0.0, "states_at_fermi_level_per_eV_per_atom": 0.63, "unenhanced_sommerfeld_coefficient_mJ_per_K2_per_mol_of_atoms": 1.49, "density_g_per_cm3": 2.68, "volume_Å3_per_atom": 32.56, "magnetic_order": "none", "dimensions_of_bonding": 3, "is_polar": false, "nearest_neighbours_Å": {"Mg–Mg": 3.12, "Ba–Mg": 3.46}, "neighbours": {"Ba": "13 Mg at 3.46 to 3.96 Å", "Mg1": "6 Mg (2 at 3.12 and 4 at 3.22 Å) and 3 Ba (1 at 3.46 and 2 at 3.59 Å)", "Mg2": "5 Mg (2 at 3.12, 2 at 3.22 and 1 at 3.40 Å) and 5 Ba (1 at 3.73, 2 at 3.80 and 2 at 3.96 Å) [2 more Mg at 3.90 Å]"}, "lowest_mixture_of_other_formulas": [{"formula": "Ba6Mg23", "space_group": "Fm-3m", "share_of_atoms": 0.659, "formation_energy_eV_per_atom": -0.084, "structure_is_from": "the Materials Project"}, {"formula": "BaMg2", "space_group": "P6_3/mmc", "share_of_atoms": 0.341, "formation_energy_eV_per_atom": -0.097, "structure_is_from": "the Materials Project"}], "energy_above_that_mixture_meV_per_atom": 71}, "notes_on_the_results": {"notes": ["Learned potentials relaxed some other structures of this formula and put them higher, and DFT didn't calculate them, so one may still be lower. The nearest are in space groups Fm-3m and P6_3/mmc, and are estimated to lie about 15 and 40 meV per atom higher.", "The relaxed crystal is itself among the listed phases, one from Alexandria.", "No moments survive from a start with parallel spins. The first, coarse run had moments, which died in the relaxation."]}, "run_times": {"relaxation_and_ground_state": ["The learned potential PET-MAD, first guess at the structure, which DFT may not use (8 atoms): 12 s on 4 vCPUs (AMD EPYC).", "r²SCAN single point, 4 runs (8 atoms): from 5 s (120 k-points, light settings) to 19 s (120 k-points, spin-polarised, light settings) on 4 vCPUs (AMD EPYC), summing to 55 s.", "r²SCAN relaxation, 3 runs (8 atoms): from 10 s (400 k-points, 4 steps) to 21 s (162 k-points, spin-polarised, 5 steps) on 16 vCPUs (AMD EPYC), summing to 50 s.", "r²SCAN single point with band energies (8 atoms, 192 k-points, bands at 168 k-points): 5 s on 16 vCPUs (AMD EPYC).", "Together these used 19 vCPU-minutes."]}}